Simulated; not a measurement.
{"formula": "Rb2PbHgF6", "space_group": "Fm-3m", "property": "band gap", "method": {"name": "HSE06, without phonons or spin–orbit coupling, but for the values that name the coupling", "program": "dft", "known_error": "In our tests on 150 semiconductors to which it gave 1 to 4 eV, HSE06 missed the measured gap by 0.3 eV on average, and was up to about 1 eV too narrow in ionic ones."}, "notes": ["HSE06's band edges were sought on its k-mesh, at points where the ground state's bands lie at or near their edges, and where its own levels pointed to a narrower gap. So a place that symmetry doesn't fix is usually taken from those bands, and is only rough.", "The change that spin–orbit coupling makes to the gap is from HSE06 made self-consistent with it.", "In our tests on five halides of Tl or Pb, HSE06's gap with the coupling was 0.4 to 1.0 eV narrower than the measured one.", "Coordinates of k are in the reciprocal axes of the conventional cell."], "structure": {"cell": {"a": 9.326}, "sites": [["Rb", "8c", 0.25, 0.25, 0.25], ["Pb", "4a", 0, 0, 0], ["Hg", "4b", 0.5, 0.5, 0.5], ["F", "24e", 0.2552, 0, 0]], "relaxed_in": "r²SCAN", "starting_structure": "a calculated one from the Alexandria database"}, "values": {"band_gap_eV": 3.35, "gap_type": "indirect", "valence_top_at": "X", "conduction_bottom_at": "L", "least_direct_gap_eV": 4.17, "least_direct_gap_at": "near k = (0.9, 0.43, 0.14)", "band_gap_with_spin_orbit_eV": 3.21, "least_direct_gap_with_spin_orbit_eV": 4.06}, "ground_state": {"method": "r²SCAN", "program": "dft", "energy_above_hull_meV_per_atom": 35, "band_gap_eV": 2.41, "band_gap_with_spin_orbit_eV": 2.29, "magnetic_order": "none"}, "run_times": {"this_property": ["HSE06 single point with band energies, 2 runs (10 atoms): 5 s (16 k-points, bands at 2 k-points) and 6 s (4×4×4 k-mesh, bands at 1 k-point) on 16 vCPUs (AMD EPYC).", "HSE06+SOC single point with band energies (10 atoms, 16 k-points, bands at 2 k-points): 62 s on 16 vCPUs (Intel Xeon).", "Together these used 19 vCPU-minutes."]}}